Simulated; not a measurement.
{"formula": "CaPtIn5", "space_group": "P4/mmm", "property": "orbital make-up of the electronic states", "method": {"name": "r²SCAN, with Löwdin's projections of the states", "program": "our DFT code", "known_error": "In our tests on 61 crystals, our DFT code and VASP agreed within 0.05 eV on a centre and 1 point on a share nine times in ten, but another choice of orbitals often changes a share by 10 to 60% of itself, and typically moves a centre by 0.1 eV, or by 0.3 for an early metal's d and 0.7 for a metal's p."}, "notes": ["Our DFT code projects the states on free atoms' orbitals, made orthogonal by Löwdin's method, and our own script averages over energy, so counts and shares are approximate.", "A shell's centre is the mean energy of the middle 80% of its filled states, over all its element's atoms, and its marks are the means around their 10% and 90% points. Its count includes its share of the bonds, so a formally empty shell has one too.", "Energies are from the Fermi level, and states are counted down to −12 eV, or −17 for In 5s and In 5p. A shell may have gaps between its marks, so its centre is a mean and needn't be a level. Weight in a distant band can pull a mark far out, and the centre too.", "Densities of states are of both spins, and are converged to about 5%, except beside narrow peaks and in dips. Those at the Fermi level are averaged over about 0.1 eV, so beside a steep edge they take in its tail.", "The rest of the states lies in shells that aren't named, such as most elements' outer s, or in no orbital, as between the atoms. Most metals' empty p shells aren't projected on, so their neighbours' counts and shares take in part of that weight.", "The empty d shell of Ca is projected on for the shares, and not for the counts.", "The d shell of Ca is wide enough to take in part of the neighbours' states, so its weight at the Fermi level can be too high.", "These states are calculated without spin–orbit coupling, which would split In 5p and Pt 5d."], "structure": {"cell": {"a": 4.706, "c": 7.506}, "sites": [["Ca", "1a", 0, 0, 0], ["Pt", "1b", 0, 0, 0.5], ["In", "1c", 0.5, 0.5, 0], ["In", "4i", 0, 0.5, 0.298]], "relaxed_in": "r²SCAN", "starting_structure": "a calculated one from the Open Quantum Materials Database"}, "values": {"filled_shells": {"Pt 5d": {"electrons_per_atom": 9.0, "centre_eV": -3.75, "lower_mark_eV": -5.2, "upper_mark_eV": -2.2}, "In 5s": {"electrons_per_atom": 1.2, "centre_eV": -5.59, "lower_mark_eV": -8.6, "upper_mark_eV": -1.5}, "In 5p": {"electrons_per_atom": 2.1, "centre_eV": -3.29, "lower_mark_eV": -7.4, "upper_mark_eV": -0.6}}, "states_at_the_fermi_level_per_eV_per_atom": 0.33, "mean_states_per_eV_per_atom_in_ranges_from_the_fermi_level": {"−1.5 to 0 eV": 0.37, "−0.3 to 0 eV": 0.34, "0 to 0.3 eV": 0.3, "0 to 1.5 eV": 0.37}, "shares_at_the_fermi_level_percent": {"In 5p": 57, "In 5s": 17, "Ca 3d": 12, "Pt 5d": 8, "the rest": 5}, "states_at_the_fermi_level_per_eV_per_atom_of_its_element": {"Ca 3d": 0.29, "Pt 5d": 0.19, "In 5s": 0.08, "In 5p": 0.27}}, "ground_state": {"method": "r²SCAN", "program": "our DFT code", "energy_above_hull_meV_per_atom": 16, "magnetic_order": "none"}, "notes_on_the_results": {"notes": ["Within 1.5 eV of the Fermi level the density of states, per eV and atom and averaged over about 0.1 eV, is highest (0.50) at +1.00 eV. Within 1.5 eV of the Fermi level it is lowest (0.26) at +1.35 eV."]}, "run_times": {"this_property": ["Our DFT code, r²SCAN single point with density of states, 2 runs (7 atoms, 320 k-points, 1,764-point k-mesh for the density of states): 38 to 48 s each on 4 vCPUs (AMD EPYC).", "Of these, the runs added for the analysis of the shells (methods run: r²SCAN) used 3.2 vCPU-minutes.", "Of these, the runs added for the analysis of the Fermi level (methods run: r²SCAN) used 2.5 vCPU-minutes.", "A calculation may also rest on runs that weren't added for it."]}}